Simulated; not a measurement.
{"formula": "C10H14N8O5", "space_group": "Pmmn", "property": "relaxed structure and formation energy", "method": {"name": "r²SCAN+rVV10", "program": "dft", "known_error": "On molecular and organic crystals with hydrogen in our tests, none with a Hubbard U, it put 14 formation energies 0.1 eV per atom below their measured enthalpies, and made volumes 5% too small, on average. Its competing phases and elements may have used any of our builds. Put on one zero, their energies agreed within 0.13 meV per atom in nine of ten, but about one magnetic run in fifty ended in another state."}, "notes": ["The hull is built from a list of measured and predicted phases of these elements, in the same method. Most of those were relaxed by a learned potential and then loosely by DFT, which in a few left the potential's cell as it was.", "The formation energy leaves out zero-point energy, which matters with so much hydrogen, and in our tests those of compounds rich in N–H bonds lay 0.06 to 0.19 eV per atom below their measured enthalpies.", "The cohesive energy is relative to free atoms, and not to free molecules.", "An organic compound can lie far above the hull and still keep, since its bonds change only over high barriers.", "The groups are judged by their atoms' distances, and leave out bonds to metals.", "A label such as C1 counts that element's sites, in the structure's order.", "The formation energy is relative to graphite, H₂ molecules, O₂ molecules and N₂ molecules.", "Our list of phases has no other structure of this formula, so none was compared.", "In a crystal of molecules, the gap in r²SCAN+rVV10 was typically 35 to 45% narrower than by G₀W₀ in our tests."], "structure": {"origin_choice": 2, "cell": {"a": 10.173, "b": 11.912, "c": 4.895}, "sites": [["C", "4e", 0.25, 0.0163, 0.088], ["C", "4e", 0.25, 0.5921, 0.9069], ["C", "4f", 0.579, 0.25, 0.1309], ["C", "8g", 0.0648, 0.591, 0.1914], ["H", "4e", 0.25, 0.0941, 0.9714], ["H", "4e", 0.25, 0.5758, 0.687], ["H", "4f", 0.0274, 0.25, 0.1017], ["H", "4f", 0.1748, 0.25, 0.5519], ["H", "4f", 0.5999, 0.25, 0.3501], ["H", "8g", 0.1032, 0.057, 0.4015], ["O", "2a", 0.25, 0.25, 0.4305], ["O", "8g", 0.0384, 0.1223, 0.7002], ["N", "8g", 0.1297, 0.6481, -0.0119], ["N", "8g", 0.1313, 0.4955, 0.2462]], "relaxed_in": "r²SCAN+rVV10", "before_relaxation": {"source": "a measured one from the Crystallography Open Database", "space_group": "Pmmn", "origin_choice": 2, "cell": {"a": 10.292, "b": 12.286, "c": 4.953}, "sites": [["C", "4e", 0.25, 0.0093, 0.0938], ["C", "4e", 0.25, 0.5975, 0.9226], ["C", "4f", 0.5795, 0.25, 0.1105], ["C", "8g", 0.0657, 0.5934, 0.2017], ["H", "4e", 0.25, 0.0748, 0.9809], ["H", "4e", 0.25, 0.5819, 0.7286], ["H", "4f", 0.0141, 0.25, 0.0883], ["H", "4f", 0.1904, 0.25, 0.5426], ["H", "4f", 0.5977, 0.25, 0.3027], ["H", "8g", 0.1077, 0.0473, 0.3646], ["O", "2a", 0.25, 0.25, 0.4205], ["O", "8g", 0.0359, 0.122, 0.6927], ["N", "8g", 0.1312, 0.6511, 0.0058], ["N", "8g", 0.1328, 0.501, 0.2503]]}}, "values": {"formation_energy_eV_per_atom": -0.417, "energy_above_hull_meV_per_atom": 114, "cohesive_energy_eV_per_atom": 4.81, "band_gap_eV": 5.19, "gap_is_direct": true, "least_direct_gap_eV": 5.19, "density_g_per_cm3": 1.83, "volume_Å3_per_atom": 8.02, "magnetic_order": "none", "covalent_groups_of_non_metals_per_formula_unit": {"C10H12N8O4": 1, "H2O": 1}, "dimensions_of_bonding": 0, "is_polar": false, "nearest_neighbours_Å": {"H–O": 0.97, "H–N": 1.03, "C–H": 1.09, "C–O": 1.23, "C–N": 1.35}, "neighbours": {"C1 and C2": "1 H at 1.09 Å, 2 N at 1.44 to 1.45 Å and 1 C at 1.57 Å", "C3": "2 H at 1.09 Å (109° apart) and 2 N at 1.44 Å (N–C–N 115°)", "C4": "1 O at 1.23 Å and 2 N at 1.35 and 1.37 Å", "H1, H2, H3 and H5": "1 C at 1.09 Å", "H4": "1 O at 0.97 Å, facing 2 O at 2.18 Å (O–H···O 135°)", "H6": "1 N at 1.03 Å, facing 1 O at 1.78 Å (N–H···O 168°)", "O1": "2 H at 0.97 Å (104° apart)", "O2": "1 C at 1.23 Å", "N1": "3 C (1 at 1.37, 1 at 1.44 and 1 at 1.45 Å)", "N2": "1 H at 1.03 Å and 2 C at 1.35 and 1.44 Å (C–N–C 113°)"}, "lowest_mixture_of_other_formulas": [{"formula": "NH4CH2O2N", "space_group": "Ibam", "share_of_atoms": 0.632, "formation_energy_eV_per_atom": -0.731, "structure_is_from": "the Materials Project"}, {"formula": "C", "share_of_atoms": 0.206}, {"formula": "N2", "space_group": "P4_2/mnm", "share_of_atoms": 0.095, "formation_energy_eV_per_atom": -0.047, "structure_is_from": "the Materials Project"}, {"formula": "NH4HCO3", "space_group": "Pccn", "share_of_atoms": 0.068, "formation_energy_eV_per_atom": -0.965, "structure_is_from": "the Materials Project"}], "energy_above_that_mixture_meV_per_atom": 114}, "measured": ["Measured at 298 K: a = 10.292 Å, b = 12.286 Å and c = 4.953 Å (Ma et al., Acta Crystallographica E, 2008; COD 2219433). The relaxed volume is 5.3% smaller. In the measured cell, the relaxed fractional coordinates put every atom but H within 0.11 Å of its measured place, and every H within 0.25 Å. A measured place of H is often rough, above all where it was found with X-rays, which hardly see H and put it too near the atom that it is bonded to."], "notes_on_the_results": {"notes": ["DFT reaches this structure both by itself and after a learned potential has taken the relaxation's first steps. No distortion of lower symmetry was looked for, except any that an order of spins or orbitals brings, so the crystal may be unstable against one.", "Its volume ends 5% smaller than in the measured structure from which it began. The calculation leaves out thermal and zero-point expansion.", "The strongest bonds, judged by their lengths, form separate C₁₀H₁₂O₄N₈ and H₂O groups, and the shortest contact between those is H–O at 1.78 Å. That joins two of one kind of part, and not parts of different kinds. Between atoms other than H it is O–N at 2.79 Å.", "No moments survive from a start with parallel spins.", "The band gap is direct, at the zone-boundary point k = (0, 0, 0.5). The valence bands are as high at Γ, to within 0.01 eV. Here k is in the reciprocal axes of the conventional cell."]}, "run_times": {"relaxation_and_ground_state": ["The learned potential PET-MAD, first guess at the structure, which DFT may not use (74 atoms): 23 s on 4 vCPUs (Intel Xeon).", "r²SCAN+rVV10 single point, 2 runs (74 atoms, 16 k-points, spin-polarised): 14 to 18 s each on 16 vCPUs (Intel Xeon).", "r²SCAN+rVV10 relaxation, 4 runs (74 atoms): from 10 s (12 k-points, 8 steps) to 21 s (16 k-points, 13 steps) on 16 vCPUs (AMD EPYC), summing to 59 s.", "r²SCAN+rVV10 single point with band energies, 2 runs (74 atoms, 16 k-points): 7 s (bands at 13 k-points) and 20 s (bands at 46 k-points) on 16 vCPUs.", "Together these used 33 vCPU-minutes."]}}